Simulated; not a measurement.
{"formula": "Li6Co2O7", "space_group": "P-1", "property": "orbital make-up of the electronic states", "method": {"name": "r²SCAN+U (U = 2.3 eV on Co), with Löwdin's projections of the states", "program": "our DFT code", "known_error": "In our tests on eleven compounds of Cr to Ni, VASP's U, which acts on other orbitals than our DFT code's, gave the d states 1 to 9 points more of the valence edge, in one made the lowest empty state another band's, and moved the d states' centre up by up to 0.4 eV and the anion's p down by up to 0.6 in the five where those were compared, while another choice of orbitals often changes a share by 10 to 60% of itself."}, "notes": ["Our DFT code projects the states on free atoms' orbitals, made orthogonal by Löwdin's method, and our own script averages over energy, so counts and shares are approximate.", "A shell's centre is the mean energy of the middle 80% of its filled states, over all its element's atoms, and its marks are the means around their 10% and 90% points. Its count includes its share of the bonds, so a formally empty shell has one too.", "What a shell has below the lowest energy that is counted, as in the 2s bands of N, O and F, is left out, so its count can be short.", "Energies are from the valence-band top, and states are counted down to −12 eV. A shell may have gaps between its marks, so its centre is a mean and needn't be a level. Weight in a distant band can pull a mark far out, and the centre too.", "The U lowers the filled states of the shell that it acts on and raises the empty ones, so these figures depend on its size.", "The shares of the highest filled and the lowest empty state are means over any states that are degenerate with them. Those within 0.3 eV can differ, since a flatter band nearby can outweigh that state.", "The rest of the states lies in shells that aren't named, such as most elements' outer s, or in no orbital, as between the atoms. Most metals' empty p shells aren't projected on, so their neighbours' counts and shares take in part of that weight.", "The remaining notes are on the crystal's structure and ground state.", "In our tests on oxides, the gap in r²SCAN with a U missed measured ones by 0.5 eV on average, and was about as often too wide as too narrow.", "r²SCAN+U can choose the wrong magnetic order, or give one to a crystal that really has none."], "caution": "The crystal's structure or ground state is in some doubt; see the notes after the results.", "values": {"filled_shells": {"Co 3d": {"electrons_per_atom": 6.9, "centre_eV": -3.49, "lower_mark_eV": -5.7, "upper_mark_eV": -0.7}, "O 2p": {"electrons_per_atom": 5.1, "centre_eV": -2.45, "lower_mark_eV": -5.1, "upper_mark_eV": -0.5}}, "shares_within_0.3_eV_of_the_valence_band_top_percent": {"O 2p": 77, "Co 3d": 21, "the rest": 2}, "shares_within_0.3_eV_of_the_conduction_band_bottom_percent": {"Co 3d": 54, "O 2p": 41, "the rest": 5}, "shares_of_the_highest_filled_state_percent": {"O 2p": 85, "Co 3d": 14, "the rest": 1}, "shares_of_the_lowest_empty_state_percent": {"Co 3d": 57, "O 2p": 36, "the rest": 7}}, "structure": {"cell": {"a": 4.845, "b": 4.94, "c": 5.614, "alpha": 88.25, "beta": 73.31, "gamma": 79.48}, "sites": [["Li", "2i", 0.2649, 0.5772, 0.4416], ["Li", "2i", 0.2666, 0.1322, 0.1646], ["Li", "2i", 0.2816, 0.1356, 0.7038], ["Co", "2i", 0.2513, 0.6339, 0.9322], ["O", "1a", 0, 0, 0], ["O", "2i", -0.0036, 0.494, 0.2258], ["O", "2i", 0.4645, 0.7598, 0.6453], ["O", "2i", 0.4795, 0.714, 0.1211]], "relaxed_in": "r²SCAN+U (U = 2.3 eV on Co)", "starting_structure": "a calculated one from the Open Quantum Materials Database"}, "ground_state": {"method": "r²SCAN+U", "program": "our DFT code", "energy_above_hull_meV_per_atom": 47, "magnetic_order": "antiferromagnetic"}, "notes_on_the_results": {"notes": ["The remaining notes are on the crystal's structure and ground state.", "The electrons with a U may settle in several states, and this is the lowest that a search found in this cell."]}, "run_times": {"this_property": ["Our DFT code, r²SCAN+U single point with density of states (30 atoms, 96 k-points, 768-point k-mesh for the density of states, spin-polarised): 2.6 min on 16 vCPUs (AMD EPYC)."]}}